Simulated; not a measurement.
{"title": "Selective deposition: the packing of a layer of SiMe₂(NMe₂)₂ [bis(dimethylamino)dimethylsilane] on amorphous SiO₂ with 4.1 OH per nm²", "series": [{"series": "Selective deposition: a layer of SiMe₂(NMe₂)₂ [bis(dimethylamino)dimethylsilane] on each surface", "what_changes": "the surface"}, {"series": "Selective deposition: a layer of each inhibitor on amorphous SiO₂ with 4.1 OH per nm²", "what_changes": "the inhibitor"}], "layer": "a layer of SiC₄H₁₂N from SiMe₂(NMe₂)₂, held by Si–O bonds, in place of some of the face's H", "equation": "SiMe₂(NMe₂)₂ + H* → SiC₄H₁₂N* + C₂H₇N", "notation": "A star marks what is bound to the surface.", "method": {"slab": "The slab was cut from a glass that the learned potential PET-MAD-S 1.6 quenched from the melt, and that r²SCAN+rVV10 relaxed to zero stress. Its lower part is held, and the cut bonds there are capped with H or OH. That potential chose which silanols to condense, and annealed the top, and r²SCAN+rVV10 then chose among several forms. For this record DFT relaxed all but the 34 held atoms of the slab's 101 (Si₂₉H₁₂O₆₀), in a periodic cell of 12.05 by 12.04 Å at 91° (1.45 nm²) that is 27.5 Å high.", "dft": "Plane-wave PAW DFT, with a cutoff of 540 eV (around which the plane waves fade out), the Γ point alone, Gaussian smearing of 0.01 eV and a dipole correction. Each gas is one molecule in a box, at the same cutoff. Structures were converged on r²SCAN+rVV10's own forces, nearly always to 0.04 eV/Å, and to 0.1 unless a doubt says otherwise, by our optimiser, in which a learned potential only chooses the next point. Each energy is then a single point with a search for lower electronic states, magnetic ones included. The values in HSE06-D3(BJ), optB88-vdW, rev-vdW-DF2 and ωB97M-V are such single points on r²SCAN+rVV10's structures, and not those methods' own minima or saddles.", "form": "Its form is the product of a first reaction on the clean face: exchange of its NMe₂ with the face's O–H.", "search": "Molecules were added one at a time, from 333 starts in all, which the potential PET-MAD (PET-MAD-S 1.6, learned from r²SCAN without spin), with D3(BJ) added, relaxed and ranked. In that search each took the lowest site that was left, and the earlier ones kept theirs, though DFT may have preferred other sites at each coverage. The best were also annealed from 450 K with a second learned potential. At each listed coverage DFT took a few steps from the best few of each search, and relaxed the lowest. A lower packing may exist.", "lower_forms": "In r²SCAN+rVV10, the search for a precursor's reactions on this layer found the cell with 2 molecules 0.28 eV lower, the cell with 3 molecules 0.15 eV lower and the layer with a hole 0.35 eV lower. DFT relaxed each such form, in which molecules or protons have moved. The energies below are the lowest forms', but the structures, their other properties and the run times are the first search's.", "warnings": "The optimiser's points go through the program's interface for dynamics, which can warn of a trajectory's energy whenever the search jumps to an unrelated structure. A real change of electronic state at a given structure shows against its single point, and is then listed as a doubt."}, "known_errors": ["This method's transition states missed our check against measurements: r²SCAN+rVV10 put 18 of 19, mostly of small molecules on silicon and metals, lower against the gas than experiments do, and was off by 0.38 eV on average (76% of their mean size, or 3.7 decades in a rate at 250 °C), and rev-vdW-DF2 by 0.30 eV (59%). A second check judged r²SCAN+rVV10's mean errors by pass marks that we fixed beforehand. Its measurements are mostly of small molecules, and its desorptions mostly of weakly bound ones, near 200 K. The 55 free-energy barriers to desorption from metals were 22% off, mostly too high, which passes, but is no better than guessing one value for all (rev-vdW-DF2 was 30% off, mostly too low, and misses). Without Au and Ag r²SCAN+rVV10's error is 32%, which would miss. The 31 on bare oxides and graphite were 18% off, which passes (rev-vdW-DF2 was 29% off, and misses). The 20 prefactors of desorption were 1.5 decades off, mostly too high, which only just passes, but is no better than guessing one value for all. The 16 free-energy barriers to a first reaction on metals were 26% off, mostly too low, which misses (rev-vdW-DF2 was 26% off, mostly too low, and misses). The 14 free-energy barriers to a layer's decomposition on metals were 51% off, mostly too high, which misses, and is no better than guessing one value for all (rev-vdW-DF2 was 50% off, and misses). The worst was four times too high, in a perfect layer that left its fragments no free site, and 3 more layers gave no value. The 10 chances that a precursor reacts at a collision were 4.2 decades off, too high in 8, which misses, and is no better than guessing one value for all (rev-vdW-DF2 was 4.0 decades off, too high in 8, and misses). About half of those references are our estimates from the dose that saturates a face, whereas the calculation is for its best site. The 12 chances that H₂ or CH₄ reacts at a collision with a metal were 1.6 decades off, too high in 12, which passes (rev-vdW-DF2 was 1.0 decades off, too high in 10, and passes). The 43 full layers' densities were 27% off, which misses. On metals the outcome was right for 42 of 43 molecules that react on heating, and 18 of 27 that leave whole, which misses. Another 5 of its slowest cases hadn't ended. No rate was checked for a precursor of Mo, Ru or Hf, on a native oxide, or for any precursor on a layer.", "Of 30 random early layers that were searched again, twice as hard and from another seed, 28 (nine on conductors) were compared in r²SCAN+rVV10, as the other two had since been given another form. The full layer's count changed in 10 (36%), by one molecule in seven and by two in three, so its density is rough. At the same coverage the mean energy of adding moved by 0.05 eV on average (4% of its mean size), either way. The first molecule's moved by over 0.1 eV in five, and by 0.69 eV (32%) at most.", "This is one patch of 1.5 nm² of one glass, whose sites differ from each other and from other patches'. It has strained small rings, and hollows about 5 Å deep.", "Every molecule takes one form, that of the first on the clean face, and counts only if it lies about as close to the face as that. Later reactions, such as further bonds to the face or cross-links, are left out, as are the barriers to adding each molecule. The cell holds a whole number of molecules, so the density comes in steps of 0.69 per nm². A real layer has disorder and gaps that so small a cell can't show.", "Energies are electronic ones, extrapolated to no smearing, with no zero-point, thermal or entropy terms and no spin–orbit coupling. They hold for this slab and coverage, and the slab's size wasn't varied for this case.", "These are calculated steps on ideal slabs, and no forecast of whether or where a film grows, even where the methods agree. A rule that we built on such steps called 22 of 50 published cases of selective deposition rightly (44%), where always saying “no selectivity” gets 25.", "The SiO₂ slab isn't in its lowest form. The values here count from the slab as it was prepared, unless they say otherwise."], "coverages": {"about": "An energy of adding is the equation's, for each molecule that was added since the row before, and is negative where that is favourable. Heights are those of each molecule's top atom above the clean face's four highest heavy atoms. The hidden share and the widest opening (a circle's diameter) are of the molecules' van der Waals spheres, seen from straight above. The spacing is the mean distance to the nearest molecule's foot. Charges are Bader's, for each molecule's largest fragment. All but the energies are r²SCAN+rVV10's.", "in_order": [{"molecules": 0, "per_nm2": 0.0, "protons_on_the_face": {"O–H": 6}, "dipole_e_Å": -0.49, "levels_from_the_vacuum_eV": {"highest_filled": -8.16, "lowest_empty": -1.93}}, {"molecules": 1, "per_nm2": 0.7, "energy_of_adding_eV": {"r²SCAN+rVV10": -1.47, "rev-vdW-DF2": -1.4, "optB88-vdW": -1.56, "HSE06-D3(BJ)": -1.49, "ωB97M-V": -1.41}, "bonds_to_the_face": {"Si–O": {"for_each_molecule": 1.0, "mean_Å": 1.64}}, "hydrogen_bonds": {"the face's O–H to its N": {"for_each_molecule": 1.0, "mean_Å": 1.61}}, "heights_Å": [3.2], "spacing_Å": 12.0, "hidden_share": 0.25, "widest_opening_Å": 9.5, "charge_e": 0.96, "protons_on_the_face": {"O–H": 5}, "dipole_e_Å": -0.17, "levels_from_the_vacuum_eV": {"highest_filled": -6.46, "lowest_empty": -1.51}}, {"molecules": 2, "per_nm2": 1.4, "energy_of_adding": "In r²SCAN+rVV10 it's -0.77 eV between the first search's packings, and -1.04 between the lowest forms found. What lowered one of the two cells may lower the other too, so it probably lies between those.", "bonds_to_the_face": {"Si–O": {"for_each_molecule": 1.0, "mean_Å": 1.65}}, "hydrogen_bonds": {"the face's O–H to its N": {"for_each_molecule": 0.5, "mean_Å": 1.58}}, "heights_Å": [3.1, 3.3], "spacing_Å": 8.2, "hidden_share": 0.54, "widest_opening_Å": 4.3, "charge_e": 0.92, "protons_on_the_face": {"O–H": 4}, "dipole_e_Å": 0.02, "levels_from_the_vacuum_eV": {"highest_filled": -4.78, "lowest_empty": -1.28}}, {"molecules": 3, "per_nm2": 2.1, "is": "the full layer", "bonds_to_the_face": {"Si–O": {"for_each_molecule": 1.0, "mean_Å": 1.68}}, "heights_Å": [3.5, 3.7, 4.3], "spacing_Å": 5.5, "hidden_share": 0.74, "widest_opening_Å": 4.0, "charge_e": 0.88, "protons_on_the_face": {"O–H": 3}, "dipole_e_Å": 0.02, "levels_from_the_vacuum_eV": {"highest_filled": -5.1, "lowest_empty": -1.26}}, {"molecules": 4, "per_nm2": 2.8, "is": "one more than the full layer", "energy_of_adding": "In r²SCAN+rVV10 it's -0.52 eV between the first search's packings, and -0.36 between the lowest forms found. What lowered one of the two cells may lower the other too, so it probably lies between those.", "bonds_to_the_face": {"Si–O": {"for_each_molecule": 1.0, "mean_Å": 1.68}}, "heights_Å": [3.2, 3.3, 3.5, 4.0], "spacing_Å": 4.9, "hidden_share": 0.91, "widest_opening_Å": 2.2, "charge_e": 0.87, "protons_on_the_face": {"O–H": 2}, "dipole_e_Å": 0.14, "levels_from_the_vacuum_eV": {"highest_filled": -5.04, "lowest_empty": -1.12}}]}, "full_layer": {"criterion": "By our own criterion the layer is full once further molecules would each gain over 0.7 eV less than the first, on average. That includes 0.2 eV, as its first molecule lies deeper than in the separate calculation on the clean face. The rest is the least limit that we use.", "molecules": 3, "per_nm2": 2.1, "count_by_each_method_among_the_listed_coverages": {"r²SCAN+rVV10": 3, "rev-vdW-DF2": 3, "optB88-vdW": 3, "HSE06-D3(BJ)": 3, "ωB97M-V": 3}}, "values": [{"quantity": "the energy of adding the first molecule", "eV": {"r²SCAN+rVV10": -1.47, "rev-vdW-DF2": -1.4, "optB88-vdW": -1.56, "HSE06-D3(BJ)": -1.49, "ωB97M-V": -1.41}, "agreement": "The slab's 5 methods with dispersion agree on the sign, and span 0.16 eV, or 11% of r²SCAN+rVV10's value."}, {"quantity": "the mean energy of adding a molecule, up to the full layer", "eV": {"r²SCAN+rVV10": -1.17, "rev-vdW-DF2": -1.05, "optB88-vdW": -1.29, "HSE06-D3(BJ)": -1.22, "ωB97M-V": -1.21}, "agreement": "The slab's 5 methods with dispersion agree on the sign, and span 0.24 eV, or 21% of r²SCAN+rVV10's value."}], "structure": {"about": "The full layer as r²SCAN+rVV10 relaxed it, in Å, without the hydrogens on carbon. The vacuum lies along +z.", "cell_in_the_plane": [[12.05, 0.0], [-0.18, 12.04]], "molecules": ["Si 11.23 -0.33 17.13; C 10.84 0.66 18.66; C 10.03 -1.74 16.98; C 13.19 -2.05 17.95; N 12.85 -0.94 17.08; C 13.97 -0.03 16.90", "Si 5.70 5.81 15.89; C 5.48 7.65 16.00; C 4.71 5.05 14.52; C 5.87 5.53 18.63; N 5.32 5.06 17.37; C 4.63 3.79 17.52", "Si 12.35 5.00 17.23; C 12.98 3.28 17.06; C 13.71 6.20 17.60; C 10.83 6.34 19.16; N 11.08 5.14 18.38; C 9.89 4.32 18.22"], "atoms_of_the_face_that_they_are_bonded_to": "O 11.10 0.71 15.84; O 7.34 5.56 15.57; O 11.72 5.30 15.70"}, "run_times": ["search for a layer's packing with the learned potential PET-MAD and D3(BJ), 5 runs (119 to 191 atoms): 307 to 774 s each on 32 vCPUs (AMD EPYC, Intel Xeon).", "r²SCAN+rVV10 relaxation, with the learned potential PET-MAD choosing the steps, 3 runs (101 to 135 atoms): 23 to 67 s each on 16 vCPUs (AMD EPYC).", "r²SCAN+rVV10 single point, with a search for lower electronic states, 7 runs (101 to 169 atoms): 47 to 52 s each on 16 vCPUs (AMD EPYC).", "anneals by molecular dynamics, and relaxations with a learned potential, and not DFT, 4 runs (118 to 169 atoms): 113 to 148 s each on one shared H100.", "r²SCAN+rVV10 start of a relaxation, with the learned potential PET-MAD choosing the steps, 20 runs (118 to 169 atoms): 31 to 106 s each on 16 vCPUs (AMD EPYC, Intel Xeon).", "r²SCAN+rVV10 relaxation of a molecule in the DFT code, with the learned potential PET-MAD choosing the steps, 2 runs (10 to 27 atoms): 20 to 41 s each on 8 vCPUs (AMD EPYC).", "r²SCAN+rVV10 single point of a molecule in the DFT code, with a search for lower electronic states, 2 runs (10 to 27 atoms): 24 to 43 s each on 8 vCPUs (AMD EPYC).", "search for a layer's weakest molecule with the learned potential PET-MAD and D3(BJ) (155 atoms): 80 s on 16 vCPUs (AMD EPYC).", "rev-vdW-DF2 single point, with a search for lower electronic states, 6 runs (101 to 169 atoms): 35 to 52 s each on 16 vCPUs (AMD EPYC, Intel Xeon).", "optB88-vdW single point, with a search for lower electronic states, 6 runs (101 to 169 atoms): 28 to 58 s each on 16 vCPUs (AMD EPYC).", "HSE06-D3(BJ) single point, with a search for lower electronic states, 6 runs (101 to 169 atoms): 13 to 19 s each on one H200.", "ωB97M-V single point, with a search for lower electronic states, 6 runs (101 to 169 atoms): 24 to 30 s each on one H200.", "rev-vdW-DF2 single point of a molecule in the DFT code, with a search for lower electronic states, 2 runs (10 to 27 atoms): 19 to 36 s each on 8 vCPUs (AMD EPYC).", "optB88-vdW single point of a molecule in the DFT code, with a search for lower electronic states, 2 runs (10 to 27 atoms): 20 to 37 s each on 8 vCPUs (AMD EPYC).", "HSE06-D3(BJ) single point of a molecule in the DFT code, with a search for lower electronic states (27 atoms): 10 s on one H200.", "ωB97M-V single point of a molecule in the DFT code, with a search for lower electronic states (27 atoms): 15 s on one H200.", "HSE06-D3(BJ) single point of a molecule in the DFT code, with a search for lower electronic states (10 atoms): 17 s on 8 vCPUs (AMD EPYC).", "ωB97M-V single point of a molecule in the DFT code, with a search for lower electronic states (10 atoms): 51 s on 8 vCPUs (AMD EPYC)."]}